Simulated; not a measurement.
{"formula": "RbBe2(BO3)F2", "space_group": "R-3c", "property": "Seebeck coefficient against doping and temperature", "of": {"carriers": "electrons"}, "method": {"name": "Boltzmann equation at a constant relaxation time, on HSE06's bands with spin–orbit coupling, as our own script fitted them to its levels and r²SCAN's", "program": "The DFT code and BoltzTraP2 26.3.1", "known_error": "In our only tests with gaps over 1 eV in r²SCAN, on three oxides and TiCoSb, whose gaps reach 2.2 eV, it fell short of all 14 measured coefficients, typically by a third."}, "notes": ["BoltzTraP2 interpolated the bands from 71 k-points that symmetry leaves distinct, and misses further points near the edges by about 1 meV.", "Each mass is that of one parabolic band with as many electrons and the same conductivity or Seebeck coefficient.", "The values without an axis are for grains of all orientations side by side.", "While one sign of carrier conducts, the coefficient depends on how the relaxation time changes with energy, and not on its length. The second set of values has scattering in proportion to the density of states, which in doped crystals missed measurements by more, nearly always falling short, and sometimes had the wrong sign.", "Doping only moves the Fermi level in the static crystal's bands, which is crude at 10²¹ per cm³. Phonon drag and polarons are left out, and whether the crystal can be so doped or so heated isn't calculated.", "The remaining notes are on the crystal's structure and ground state.", "The gap in r²SCAN is typically 20 to 30% too narrow, by our tests."], "caution": "Some of these results are doubtful; see the notes after them.", "values": {"net_doping_per_cm3": [1e+18, 1e+19, 1e+20, 1e+21], "seebeck_coefficient_microvolt_per_K": {"300 K": [-416, -224, -73, null], "600 K": [-507, -312, -137, null], "900 K": [-562, -365, -180, null]}, "seebeck_coefficient_with_scattering_by_density_of_states_microvolt_per_K": {"300 K": [-367, -182, -46, null], "600 K": [-459, -265, -100, null], "900 K": [-514, -318, -140, null]}, "seebeck_coefficient_by_axis_microvolt_per_K": {"a": {"300 K": [-417, -225, -75, null], "600 K": [-507, -312, -135, null], "900 K": [-561, -364, -177, null]}, "c": {"300 K": [-416, -224, -71, null], "600 K": [-507, -312, -140, null], "900 K": [-565, -368, -185, null]}}, "conductivity_over_relaxation_time_1e18_per_ohm_m_s": {"300 K": [0.051, 0.51, 4.9, null], "600 K": [0.05, 0.5, 4.9, null], "900 K": [0.05, 0.5, 4.9, null]}, "conductivity_over_relaxation_time_by_axis_1e18_per_ohm_m_s": {"a": {"300 K": [0.047, 0.47, 4.6, null], "600 K": [0.046, 0.46, 4.6, null], "900 K": [0.046, 0.46, 4.5, null]}, "c": {"300 K": [0.059, 0.59, 5.6, null], "600 K": [0.058, 0.57, 5.6, null], "900 K": [0.057, 0.57, 5.7, null]}}, "fermi_level_above_the_conduction_band_bottom_eV": {"300 K": [-0.06, 0.01, 0.14, null], "600 K": [-0.17, -0.05, 0.12, null], "900 K": [-0.31, -0.13, 0.09, null]}, "conductivity_mass_in_electron_masses": {"300 K": [0.55, 0.55, 0.57, null], "600 K": [0.56, 0.56, 0.57, null], "900 K": [0.57, 0.57, 0.57, null]}, "seebeck_mass_in_electron_masses": {"300 K": [0.55, 0.55, 0.54, null], "600 K": [0.56, 0.56, 0.58, null], "900 K": [0.57, 0.57, 0.58, null]}, "highest_power_factor_over_relaxation_time_1e10_W_per_m_K2_s": {"300 K": 3.1, "600 K": 9.5, "900 K": 17}, "doping_at_that_power_factor_per_cm3": {"300 K": 3e+19, "600 K": 2e+20, "900 K": 2e+20}, "seebeck_coefficient_at_that_power_factor_microvolt_per_K": {"300 K": -136, "600 K": -99, "900 K": -132}, "with_a_coefficient_of_at_least_100_microvolt_per_K": {"highest_power_factor_over_relaxation_time_1e10_W_per_m_K2_s": {"600 K": 9.5}, "doping_at_that_power_factor_per_cm3": {"600 K": 2e+20}, "seebeck_coefficient_at_that_power_factor_microvolt_per_K": {"600 K": -101}}, "gap_of_these_bands_eV": 7.92}, "structure": {"cell": {"a": 4.442, "c": 39.535}, "sites": [["Rb", "6b", 0, 0, 0], ["Be", "12c", 0, 0, 0.0976], ["B", "6a", 0, 0, 0.25], ["O", "18e", 0.3087, 0, 0.25], ["F", "12c", 0, 0, 0.1362]], "relaxed_in": "r²SCAN", "starting_structure": "a calculated one from the Open Quantum Materials Database"}, "ground_state": {"method": "r²SCAN", "program": "dft", "energy_above_hull_meV_per_atom": 0, "magnetic_order": "none"}, "notes_on_the_results": {"notes": ["The bands are r²SCAN's, corrected by a fit to HSE06's own levels at 47 k-points. Near the edges the fit misses a point that is left out of it by about 1 meV, on average.", "The bands have a gap of 7.92 eV, against a gap of 6.74 eV in r²SCAN with spin–orbit coupling.", "Within 0.3 eV of their bottom, the conduction bands have minima at Γ (one valley).", "A null Seebeck coefficient at one doping is where the Fermi level would lie over 0.5 eV beyond the gap, which wasn't calculated.", "The highest power factor is sought among the dopings of 10¹⁷ to 10²¹ per cm³ that give the coefficient the carriers' own sign, and leave the Fermi level within 0.5 eV of the gap. At 600 K its coefficient is under 100 μV/K in size, so the carriers' own conduction of heat would leave a poor thermoelectric."]}, "run_times": {"this_property": ["r²SCAN+SOC single point with band energies, 4 runs (18 atoms, 49 k-points): from 8 s (bands at 4 k-points) to 22 s (bands at 42 k-points) on 16 vCPUs (Intel Xeon), summing to 63 s.", "Gaussian-process model of a hybrid's correction to the bands, 3 runs: 2 s each on 4 vCPUs (AMD EPYC), summing to 6 s.", "HSE06+SOC single point with band energies, 2 runs (18 atoms, 16 k-points, light settings): 3.6 min (bands at 24 k-points) and 4.1 min (bands at 19 k-points) on 16 vCPUs (Intel Xeon).", "BoltzTraP2, band interpolation and Boltzmann transport (18 atoms, 10 bands, 71 irreducible k-points): 6 s on 4 vCPUs (AMD EPYC).", "BoltzTraP2, band interpolation and search for valleys (18 atoms, 10 bands, 71 irreducible k-points): 4 s on 4 vCPUs (AMD EPYC).", "Together these used 2.4 vCPU-hours."]}}